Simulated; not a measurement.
{"property": "hyperfine couplings of a paramagnetic defect, as ESR and ENDOR would see them", "host": "bulk hexagonal BN", "formula": "BN", "defect": "Al on a site of B next to N on a site of B", "symbol": "Al_B–N_B", "charge": -1, "spin_S": "1/2", "method": "Every coupling is calculated by DFT, and not measured, in the plane-wave PAW program VASP 6.6.1 (a patched build), with the tensors as in Szász, Hornos, Marsman and Gali (Phys. Rev. B 88, 075202). Each is under its method's name: the screened hybrid HSE06; DD-PBE0, an unscreened hybrid with a share of 1/ε∞ = 0.262 of exact exchange (with ε∞ from r²SCAN in our DFT code); the meta-GGA r²SCAN; or the GGA PBEsol. With less exact exchange a trapped carrier tends to spread further. The cell has 168 sites, on the measured lattice (Wyckoff, Crystal Structures, volume 1, 1963), with the Γ point alone, a cutoff of 400 eV and the PAW files Al_GW, B and N. The starting structure and the spin came from an earlier search over sites, shapes and spins, in r²SCAN and HSE06 in our DFT code. HSE06 relaxed it at that spin, aiming at forces under 0.05 eV/Å. Each method was then made self-consistent at that one structure and spin, from HSE06's orbitals. The contact term includes VASP's perturbative term for the core's polarisation at B and N, which VASP finds with a GGA's potential in every method. It leaves out the frozen core's polarisation at Al. The calculation is scalar-relativistic, with no spin–orbit coupling, and so has no g shift and no orbital term. It has no vibrations either. Nuclear spins, moments and abundances are from EasySpin's table, after Stone (IAEA INDC(NDS)-0658 and 0650).", "lab_check": "For nuclei other than transition-metal guests' own, the method passed its check against 73 measured couplings of 45 centres: HSE06's median error in a coupling's size was 7%, with 65 within 30%. DD-PBE0's was 7%, r²SCAN's 10% and PBEsol's 19%. HSE06's median error in 16 measured quadrupole couplings' sizes was 8%, and 58 of 71 centres had the point group of their source's model. Signs weren't checked, and many of the measured values were read from abstracts or from others' tables. Another 8 measured centres have no finished calculation.", "known_error": "In tests in HSE06 on a few centres, the largest coupling of the atom with the most spin changed by up to 7% in a cell twice as large (5 centres, in SiC, AlN, Si₃N₄ and HfO₂), by up to 3% with a higher cutoff and finer grids (9 centres), and by under 1% when relaxed further (10). In the first two of those tests, weaker couplings changed by up to 11% and 6%. All of those were at the Γ point. For five more centres in smaller cells of InGaZnO₄, In₂O₃ and ZnO, three of them at a mean-value point, the higher cutoff and finer grids changed none by over 4%. In narrower gaps the spin reaches further, and the errors are larger: for Se⁺ in Si, in PBEsol, 512 sites on a mesh changed the nearest Si's coupling by about 20%, and a weaker one by over a factor of two. Each PAW file was tested on a few small radicals or free ions, against all-electron X2C in PySCF in the same functional, with the coupling's operator by our own code. Each isotope below has VASP's error in a for the worst test with s-like spin, and for the worst with pure p or d spin, whose a comes from polarisation alone, where there was such a test. Those errors are percentages of the all-electron HSE06 value, and a positive one lies on the side away from zero. With p or d spin, much of r²SCAN's and PBEsol's difference from HSE06 in a is this error in the core's treatment, so b and the atoms' spins compare the functionals more fairly. The field gradients weren't tested in that way. Quadrupole couplings of B, Zn, Ga, Ge and In may be somewhat off. Searching 61 defects again, with three times the random moves, found a lower state at 7 of their 183 stable charges (4%).", "definitions": "Couplings are for H = S·A·I, with the state's whole spin S, and include the sign of the isotope's magnetic moment. The isotropic part a is the contact term. The axial part b is half of the dipolar principal value of largest size, so an axial tensor has a + 2b along its axis and a − b across it. At g = 2, 28.0 MHz splits a line by 1 mT. Vzz is the electric field gradient's principal value of largest size, and η is |Vxx − Vyy|/|Vzz|. In the methods other than HSE06, b and Vzz are from the principal values whose axes lie nearest to HSE06's. An atom's spin is the net spin, in electrons, of all the space that is nearer to it than to any other atom, so a vacancy's is shared among its neighbours. The parts by angular momentum are those within its PAW sphere, which misses much of a diffuse orbital and can take in some of a neighbour's. Places are in Å from the defect's middle. They and the axes are in the Cartesian frame of the primitive cell below. A small v is a vacancy.", "notes": ["In the search this charge was never the lowest, at any Fermi level in the gap, so it would be seen only out of equilibrium, as after light or irradiation.", "The search met a lower state, at this charge or another, in which the host had rearranged further or another defect had formed. That state wasn't taken as a start.", "The quadrupole coupling of Al may be somewhat too small, through its PAW file."], "structure_in_HSE06": {"in_words": "One N lies 0.36 Å from a 3-fold site of B, with 3 N at 1.42 to 1.48 Å. One Al lies 0.94 Å from a 3-fold site of B, with 3 N at 1.80 Å. Those two atoms are 2.77 Å apart.", "atoms_as_element_x_y_z_spin": ["N 0.74 -1.00 0.61 0.00", "Al -0.74 1.00 -0.61 0.25", "N 0.80 0.26 -0.07 0.01", "N 1.93 -1.76 0.27 0.00", "N -0.51 -1.71 0.30 0.00", "N -0.59 2.73 -0.18 0.01", "N -1.91 0.38 0.61 0.05", "B -1.66 0.49 -2.78 0.32"]}, "spin_on_all_atoms_by_element": {"HSE06": {"Al": 0.25, "B": 0.47, "N": 0.28}, "DD-PBE0": {"Al": 0.25, "B": 0.47, "N": 0.28}, "r²SCAN": {"Al": 0.25, "B": 0.48, "N": 0.27}, "PBEsol": {"Al": 0.23, "B": 0.48, "N": 0.28}}, "isotopes": {"²⁷Al": {"I": "5/2", "γ/2π_MHz/T": 11.103, "Q_barn": 0.1466, "natural_abundance_percent": 100.0, "tests_on_radicals": {"with s-like spin": {"all_electron_a_in_HSE06_MHz": 640, "VASP's_error_percent": {"HSE06": -1, "r²SCAN": -5, "PBEsol": 0}}, "with pure p spin": {"all_electron_a_in_HSE06_MHz": -118, "VASP's_error_percent": {"HSE06": 4, "r²SCAN": 11, "PBEsol": -4}}, "VASP's_error_in_b_in_HSE06_percent": 0}}, "¹⁴N": {"I": "1", "γ/2π_MHz/T": 3.078, "Q_barn": 0.02044, "natural_abundance_percent": 99.632, "tests_on_radicals": {"with s-like spin": {"all_electron_a_in_HSE06_MHz": 127, "VASP's_error_percent": {"HSE06": 2, "r²SCAN": 13, "PBEsol": 5}}, "with pure p spin": {"all_electron_a_in_HSE06_MHz": 26.2, "VASP's_error_percent": {"HSE06": 6, "r²SCAN": 67, "PBEsol": 22}}, "VASP's_error_in_b_in_HSE06_percent": 3}}, "¹¹B": {"I": "3/2", "γ/2π_MHz/T": 13.663, "Q_barn": 0.04059, "natural_abundance_percent": 80.1, "tests_on_radicals": {"with s-like spin": {"all_electron_a_in_HSE06_MHz": 375, "VASP's_error_percent": {"HSE06": 1, "r²SCAN": 2, "PBEsol": 4}}, "with pure p spin": {"all_electron_a_in_HSE06_MHz": -22.0, "VASP's_error_percent": {"HSE06": 99, "r²SCAN": -81, "PBEsol": 5}}, "VASP's_error_in_b_in_HSE06_percent": 2}}}, "about_the_shells": "No symmetry was imposed on the runs. The approximate point group has those of the crystal's operations that keep the nearby atoms within 0.07 Å (0.2 Å in a flexible network, if its bonds match), and the main spins and their couplings within 15%, in HSE06 or on a mesh if one was run. Spins and tensors are averaged over it, since the supercell and its k-point often have less symmetry than the defect. Where they split like nuclei by more than that, the group found is too low. A shell is the nuclei of one element that lie about as far from the defect's middle and whose principal values match within about 5% of the largest, by symmetry or by chance. Its values are their mean, and its place, neighbours and axis are those of one of them. Only the defect's own atoms, those with the most spin and the most strongly coupled are given, and none that lies nearly as close to the defect's image in the next cell. The values are for one frozen structure, whose spin can be gathered on fewer atoms than ESR finds. A real centre that hops or tunnels between like distortions shows their average, and one on another of the host's sites may differ.", "approximate_point_group": "C1", "shells": [{"nucleus": "²⁷Al", "count": 1, "role": "the defect's own", "place_Å": "-0.74 1.00 -0.61", "from_the_nearest_atom_with_the_most_spin_Å": 2.41, "neighbours": "3 N at 1.80 Å", "spin_on_each_atom": {"HSE06": 0.25, "DD-PBE0": 0.251, "r²SCAN": 0.247, "PBEsol": 0.232}, "spin_in_its_sphere_in_HSE06": {"s": 0.045, "p": 0.07, "d": 0.014}, "isotropic_a_MHz": {"HSE06": 405, "DD-PBE0": 407, "r²SCAN": 413, "PBEsol": 389}, "axial_b_MHz": {"HSE06": 29.1, "DD-PBE0": 29.3, "r²SCAN": 28.7, "PBEsol": 26.6}, "principal_values_in_HSE06_MHz": [464, 377, 375], "axis_of_b_in_HSE06": "0.45 0.28 0.85", "quadrupole_coupling_eQVzz/h_MHz": {"HSE06": 6.75, "DD-PBE0": 6.77, "r²SCAN": 6.41, "PBEsol": 6.62}, "η_in_HSE06": 0.34}, {"nucleus": "¹⁴N", "count": 1, "role": "the defect's own", "place_Å": "0.74 -1.00 0.61", "from_the_nearest_atom_with_the_most_spin_Å": 4.41, "neighbours": "3 N at 1.42 to 1.48 Å", "spin_on_each_atom": {"HSE06": 0.0, "DD-PBE0": 0.0, "r²SCAN": 0.0, "PBEsol": 0.001}, "isotropic_a_MHz": {"HSE06": 1.19, "DD-PBE0": 1.18, "r²SCAN": 1.61, "PBEsol": 2.1}, "core's_part_of_a_in_HSE06_MHz": 0.06, "axial_b_MHz": {"HSE06": 0.07, "DD-PBE0": 0.07, "r²SCAN": 0.07, "PBEsol": 0.06}, "principal_values_in_HSE06_MHz": [1.34, 1.19, 1.05], "quadrupole_coupling_eQVzz/h_MHz": {"HSE06": -8.14, "DD-PBE0": -8.18, "r²SCAN": -7.94, "PBEsol": -7.5}, "η_in_HSE06": 0.12}, {"nucleus": "¹¹B", "count": 1, "role": "the one with the most spin in HSE06", "place_Å": "-1.66 0.49 -2.78", "neighbours": "3 N at 1.48 to 1.50 Å", "spin_on_each_atom": {"HSE06": 0.32, "DD-PBE0": 0.321, "r²SCAN": 0.32, "PBEsol": 0.291}, "spin_in_its_sphere_in_HSE06": {"s": 0.014, "p": 0.133}, "isotropic_a_MHz": {"HSE06": 43.5, "DD-PBE0": 43.4, "r²SCAN": 60.7, "PBEsol": 38.1}, "core's_part_of_a_in_HSE06_MHz": -23.9, "axial_b_MHz": {"HSE06": 20.0, "DD-PBE0": 20.0, "r²SCAN": 20.6, "PBEsol": 18.2}, "principal_values_in_HSE06_MHz": [83.4, 23.6, 23.4], "axis_of_b_in_HSE06": "0.07 0.04 1.00", "quadrupole_coupling_eQVzz/h_MHz": {"HSE06": 1.51, "DD-PBE0": 1.53, "r²SCAN": 1.48, "PBEsol": 1.39}, "η_in_HSE06": 0.21}, {"nucleus": "¹⁴N", "count": 1, "place_Å": "-0.39 1.23 -3.09", "from_the_nearest_atom_with_the_most_spin_Å": 1.5, "neighbours": "3 B at 1.44 to 1.50 Å", "spin_on_each_atom": {"HSE06": 0.083, "DD-PBE0": 0.083, "r²SCAN": 0.081, "PBEsol": 0.076}, "spin_in_its_sphere_in_HSE06": {"s": 0.008, "p": 0.044}, "isotropic_a_MHz": {"HSE06": 25.4, "DD-PBE0": 25.5, "r²SCAN": 28.9, "PBEsol": 21.8}, "core's_part_of_a_in_HSE06_MHz": -3.25, "axial_b_MHz": {"HSE06": 4.05, "DD-PBE0": 4.07, "r²SCAN": 4.14, "PBEsol": 3.54}, "principal_values_in_HSE06_MHz": [33.5, 21.5, 21.1], "axis_of_b_in_HSE06": "-0.31 -0.18 0.93", "quadrupole_coupling_eQVzz/h_MHz": {"HSE06": 0.78, "DD-PBE0": 0.76, "r²SCAN": 0.81, "PBEsol": 0.93}, "η_in_HSE06": 0.76}, {"nucleus": "¹⁴N", "count": 1, "place_Å": "-1.91 0.38 0.61", "from_the_nearest_atom_with_the_most_spin_Å": 3.4, "neighbours": "2 B at 1.41 Å and 1 Al at 1.80 Å", "spin_on_each_atom": {"HSE06": 0.049, "DD-PBE0": 0.049, "r²SCAN": 0.05, "PBEsol": 0.045}, "spin_in_its_sphere_in_HSE06": {"s": 0.004, "p": 0.03}, "isotropic_a_MHz": {"HSE06": 11.3, "DD-PBE0": 11.3, "r²SCAN": 12.9, "PBEsol": 11.0}, "core's_part_of_a_in_HSE06_MHz": -2.2, "axial_b_MHz": {"HSE06": 2.58, "DD-PBE0": 2.6, "r²SCAN": 2.72, "PBEsol": 2.27}, "principal_values_in_HSE06_MHz": [16.4, 8.75, 8.65], "axis_of_b_in_HSE06": "-0.16 -0.06 0.99", "quadrupole_coupling_eQVzz/h_MHz": {"HSE06": -2.57, "DD-PBE0": -2.57, "r²SCAN": -2.61, "PBEsol": -2.54}, "η_in_HSE06": 0.14}, {"nucleus": "¹⁴N", "count": 1, "place_Å": "-1.68 -0.97 -3.00", "from_the_nearest_atom_with_the_most_spin_Å": 1.48, "neighbours": "3 B at 1.43 to 1.48 Å", "spin_on_each_atom": {"HSE06": 0.046, "DD-PBE0": 0.046, "r²SCAN": 0.044, "PBEsol": 0.046}, "spin_in_its_sphere_in_HSE06": {"s": 0.003, "p": 0.022}, "isotropic_a_MHz": {"HSE06": 10.2, "DD-PBE0": 10.2, "r²SCAN": 12.5, "PBEsol": 8.65}, "core's_part_of_a_in_HSE06_MHz": -1.7, "axial_b_MHz": {"HSE06": 2.23, "DD-PBE0": 2.24, "r²SCAN": 2.27, "PBEsol": 2.09}, "principal_values_in_HSE06_MHz": [14.6, 8.07, 7.8], "axis_of_b_in_HSE06": "0.08 0.33 0.94", "quadrupole_coupling_eQVzz/h_MHz": {"HSE06": -0.54, "DD-PBE0": -0.54, "r²SCAN": -0.53, "PBEsol": -0.47}, "η_in_HSE06": 0.73}, {"nucleus": "¹⁴N", "count": 1, "place_Å": "-2.94 1.21 -3.00", "from_the_nearest_atom_with_the_most_spin_Å": 1.48, "neighbours": "3 B at 1.43 to 1.48 Å", "spin_on_each_atom": {"HSE06": 0.045, "DD-PBE0": 0.045, "r²SCAN": 0.043, "PBEsol": 0.045}, "spin_in_its_sphere_in_HSE06": {"s": 0.003, "p": 0.022}, "isotropic_a_MHz": {"HSE06": 9.88, "DD-PBE0": 9.96, "r²SCAN": 12.2, "PBEsol": 8.43}, "core's_part_of_a_in_HSE06_MHz": -1.67, "axial_b_MHz": {"HSE06": 2.17, "DD-PBE0": 2.19, "r²SCAN": 2.2, "PBEsol": 2.06}, "principal_values_in_HSE06_MHz": [14.2, 7.84, 7.56], "axis_of_b_in_HSE06": "0.32 -0.09 0.94", "quadrupole_coupling_eQVzz/h_MHz": {"HSE06": -0.56, "DD-PBE0": -0.56, "r²SCAN": -0.55, "PBEsol": -0.48}, "η_in_HSE06": 0.75}, {"nucleus": "¹⁴N", "count": 1, "place_Å": "-0.59 2.73 -0.18", "from_the_nearest_atom_with_the_most_spin_Å": 3.6, "neighbours": "2 B at 1.41 to 1.42 Å and 1 Al at 1.80 Å", "spin_on_each_atom": {"HSE06": 0.009, "DD-PBE0": 0.009, "r²SCAN": 0.008, "PBEsol": 0.009}, "spin_in_its_sphere_in_HSE06": {"s": 0.001, "p": 0.005}, "isotropic_a_MHz": {"HSE06": 3.74, "DD-PBE0": 3.76, "r²SCAN": 3.86, "PBEsol": 3.55}, "core's_part_of_a_in_HSE06_MHz": -0.3, "axial_b_MHz": {"HSE06": 0.52, "DD-PBE0": 0.53, "r²SCAN": 0.53, "PBEsol": 0.5}, "principal_values_in_HSE06_MHz": [4.79, 3.24, 3.19], "axis_of_b_in_HSE06": "0.32 0.71 0.63", "quadrupole_coupling_eQVzz/h_MHz": {"HSE06": -1.76, "DD-PBE0": -1.77, "r²SCAN": -1.81, "PBEsol": -1.7}, "η_in_HSE06": 0.13}], "agreement_between_methods": {"about": "Each is against HSE06. The overlap is 1 − Σ|s − s′|/Σ(|s| + |s′|) over all atoms, and is 1 where their spins are the same. The counts and the mean are over the shells above that have a principal value of 5 MHz or more in HSE06, and the mean is of the changes' sizes, in the principal value whose axis lies nearest to that of HSE06's largest. DD-PBE0 has nearly HSE06's share of exact exchange in this host, so their agreement is little test.", "DD-PBE0": {"overlap_of_the_atoms'_spins": 1.0, "shells_with_the_same_sign_of_a": "6 of 6", "same_strongest_shell": true, "mean_change_in_the_largest_principal_value_percent": 1}, "r²SCAN": {"overlap_of_the_atoms'_spins": 0.99, "shells_with_the_same_sign_of_a": "6 of 6", "same_strongest_shell": true, "mean_change_in_the_largest_principal_value_percent": 13}, "PBEsol": {"overlap_of_the_atoms'_spins": 0.94, "shells_with_the_same_sign_of_a": "6 of 6", "same_strongest_shell": true, "mean_change_in_the_largest_principal_value_percent": 10}}, "host_crystal": {"space_group": "P6_3/mmc", "primitive_cell_Å": ["2.5040 0.0000 0.0000", "-1.2520 2.1685 0.0000", "0.0000 0.0000 6.6610"], "supercell_matrix": [[-2, 3, -1], [-2, 3, 1], [5, 3, -1]], "nearest_image_Å": 12.8}, "run_times": ["a rough start in PBEsol or PBEsol+U, an HSE06 relaxation, and the couplings in HSE06 and then in the three other methods, in VASP (168 atoms): 1,332 s on 16 vCPUs (Intel Xeon)."]}